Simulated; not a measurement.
{"formula": "RbCuPuTe3", "space_group": "Cmcm", "property": "relaxed structure and formation energy", "method": {"name": "r²SCAN+rVV10", "program": "dft", "known_error": "On compounds of Pa to Cm in our tests, with or without rVV10, it missed over 50 measured formation enthalpies by 0.07 to 0.08 eV per atom and 147 volumes by 2.2% on average."}, "notes": ["A learned potential took the relaxation's first steps, and DFT finished it. No distortion of lower symmetry was looked for, except any that an order of spins or orbitals brings, so the crystal may be unstable against one.", "The values with spin–orbit coupling rest on a further run, with no atom moved and the spins started along c. All the others leave it out. With Pa to Cm we haven't tested the coupling's effect on the formation energy against measurement, and it can differ much between functionals and between programs.", "The hull is built from a list of measured and predicted phases of these elements, in the same method. Most of those were relaxed by a learned potential and then loosely by DFT, which in a few left the potential's cell as it was.", "In our tests the cohesive energies of 22 transition metals missed by 0.4 eV per atom on average, and a compound carries its elements' errors in proportion.", "In our tests the cohesive energies of Th to Cm missed by up to 1 eV per atom.", "The density takes Pu's mass number as 244.", "A label such as Te1 counts that element's sites, in the structure's order.", "The formation energy is relative to bcc Rb, fcc Cu, distorted δ-Pu (not its usual form, antiferromagnetic in r²SCAN+rVV10, unlike the real metal) and trigonal Te.", "Our list of phases has no other structure of this formula, so none was compared.", "A partly filled 5f shell has several states in r²SCAN, and a calculation can end in one that is up to 0.1 eV per atom above the lowest, with another gap and another ranking of the magnetic orders.", "The moments on plutonium are the spins alone, without the orbital moment, which opposes the spin and is usually as large or larger. The real moments on plutonium, and their order, may be quite different, or they may vanish. With five 5f electrons plutonium's real moment is about 1 μB at most, and with six it is zero, so a larger spin here doesn't mean a larger real moment.", "Plutonium has no stable isotope, so this crystal is radioactive.", "Its gap is called direct or indirect in the zone of the magnetic cell, which is twice as large as the crystal's primitive cell and folds its bands.", "Its band edges weren't searched for again with spin–orbit coupling, so its gap with that may be too wide. Its two gaps alone don't show whether spin–orbit coupling has inverted the bands.", "r²SCAN+rVV10 can choose the wrong magnetic order, or give one to a crystal that really has none."], "caution": "Some of these results are doubtful; see the notes after them.", "structure": {"cell": {"a": 4.383, "b": 15.784, "c": 11.393}, "sites": [["Rb", "4c", 0, 0.2549, 0.25], ["Cu", "4c", 0, 0.5338, 0.25], ["Pu", "4a", 0, 0, 0], ["Te", "4c", 0, 0.9369, 0.25], ["Te", "8f", 0, 0.3729, 0.5619]], "relaxed_in": "r²SCAN+rVV10", "before_relaxation": {"source": "a calculated one from the Open Quantum Materials Database", "space_group": "Cmcm", "cell": {"a": 4.388, "b": 16.388, "c": 11.342}, "sites": [["Rb", "4c", 0, 0.251, 0.25], ["Cu", "4c", 0, 0.5308, 0.25], ["Pu", "4a", 0, 0, 0], ["Te", "4c", 0, 0.9354, 0.25], ["Te", "8f", 0, 0.3769, 0.5609]]}}, "values": {"formation_energy_eV_per_atom": -1.004, "energy_above_hull_meV_per_atom": 0, "cohesive_energy_eV_per_atom": 3.7, "band_gap_eV": 0.15, "gap_is_direct": false, "least_direct_gap_eV": 0.2, "density_g_per_cm3": 6.54, "volume_Å3_per_atom": 32.84, "magnetic_order": "antiferromagnetic", "kind_of_order_is_decided_in_this_method": true, "net_moment_μB_per_formula_unit": 0.0, "formation_energy_with_spin_orbit_eV_per_atom": -1.007, "band_gap_with_spin_orbit_eV": 0.11, "dimensions_of_bonding": 3, "is_polar": false, "nearest_neighbours_Å": {"Cu–Te": 2.6, "Pu–Te": 3.02, "Rb–Te": 3.61}, "neighbours": {"Rb": "8 Te (2 at 3.61, 4 at 3.67 and 2 at 4.01 Å)", "Cu": "4 Te (2 at 2.60 and 2 at 2.67 Å) [CuTe₄ tetrahedron]", "Pu": "6 Te (2 at 3.02 and 4 at 3.05 Å) [PuTe₆ octahedron]", "Te1": "2 Cu at 2.67 Å (110° apart), 2 Pu at 3.02 Å and 2 Rb at 3.61 Å", "Te2": "1 Cu at 2.60 Å, 2 Pu at 3.05 Å and 3 Rb (2 at 3.67 and 1 at 4.01 Å)"}, "shortest_distances_of_other_pairs_Å": {"Cu–Pu": 3.63}, "lowest_mixture_of_other_formulas": [{"formula": "RbCu2Te2", "space_group": "I4/mmm", "share_of_atoms": 0.417, "formation_energy_eV_per_atom": -0.502, "structure_is_from": "OQMD"}, {"formula": "RbPuTe2", "space_group": "R-3m", "share_of_atoms": 0.333, "formation_energy_eV_per_atom": -1.453, "structure_is_by_analogy": true}, {"formula": "PuTe2", "space_group": "P4/nmm", "share_of_atoms": 0.25, "formation_energy_eV_per_atom": -1.239, "structure_is_from": "the Materials Project"}], "energy_above_that_mixture_meV_per_atom": -1}, "notes_on_the_results": {"notes": ["Through its 4 Te, Cu shares edges with 4 Pu, and corners with 2 Cu (Cu–Te–Cu 110°). Through its 6 Te, Pu shares edges with 4 Cu and 2 Pu, and corners with 2 Pu (Pu–Te–Pu 141°). That count leaves out Rb.", "In r²SCAN+rVV10, a gap as narrow as this crystal's is often half the real one, or less."]}, "run_times": {"relaxation_and_ground_state": ["The learned potential PET-OMat, first guess at the structure, which DFT may not use (12 atoms): 10 s on 4 vCPUs (AMD EPYC).", "r²SCAN+rVV10 single point, 3 runs (12 atoms, spin-polarised): from 9.1 min (48 k-points, light settings) to 17 min (24 k-points) on 4 vCPUs (Intel Xeon), summing to 36 min.", "r²SCAN+rVV10 single point, 10 runs (spin-polarised): from 79 s (24 atoms, 24 k-points, light settings) to 6.6 min (12 atoms, 160 k-points) on 16 vCPUs, summing to 28 min.", "r²SCAN+rVV10 single point (24 atoms, 60 k-points, spin-polarised): 11 min on 32 vCPUs (Intel Xeon).", "r²SCAN+rVV10 relaxation (12 atoms, 81 k-points, spin-polarised, 6 steps): 5.5 min on 16 vCPUs (Intel Xeon).", "r²SCAN+rVV10 single point with band energies, 3 runs (24 atoms, 60 k-points, spin-polarised): from 9.4 min (bands at 33 k-points) to 15 min (bands at 53 k-points) on 32 vCPUs (Intel Xeon), summing to 36 min.", "r²SCAN+rVV10 single point with band energies (24 atoms, 20 k-points, bands at 16 k-points, spin-polarised): 5.9 min on 16 vCPUs (AMD EPYC).", "r²SCAN+rVV10+SOC single point with band energies (24 atoms, 20 k-points, bands at 16 k-points): 14 min on 16 vCPUs (AMD EPYC).", "Together these used 42 vCPU-hours."]}}